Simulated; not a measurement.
{"material": "amorphous Sc₂O₃ on monolayer WS₂", "family": "amorphous insulators on monolayer channels", "design": {"channel": "WS2", "host": "Sc", "guest": null, "share": 0.3, "nitrogen": 0}, "what": "one periodic stack of amorphous Sc₂O₃ and monolayer WS₂, with two interfaces", "formula": "Sc46W12H8O73S24", "method": "A stack is periodic, with one perfect trigonal prismatic sheet of 12 formula units between the two faces of a film of the insulator. The film was melted and quenched alone by the learned potential PET-MAD, with every mass set to 25 u, and four hydrogens on each face, which extra anions balance (two H₂O in an oxide). Restraints kept it within 21 Å, the anions apart, and each hydrogen on an anion near its face. That potential, with D3's dispersion, laid the sheet on the film and set the stack's height. Then r²SCAN+rVV10 relaxed its atoms for up to about eight steps at Γ, and r²SCAN at one other k-point lined up the sheet and the film's middle by the potentials at their atoms. The insulator's edges are medians over 6 cells of the glass alone, which PET-MAD quenched and r²SCAN relaxed. They are from PBE0 with 1/ε∞ of exact exchange, in one snapshot of PET-MAD's zero-point and 300 K vibrations. The sheet is cut from the 2H crystal, as r²SCAN+rVV10 relaxes that. Its edges are the free sheet's in HSE06, each moved as spin–orbit coupling moves r²SCAN's. The code is our DFT code, but for the crystal, the spin–orbit shifts and the glass's ε∞, which are VASP's.", "check_against_measurements": {"summary": "This method failed its check, against 20 barriers for holes by photoemission on MoS₂ and WS₂ of one or more layers. A change of insulator was 1.31 eV off (root mean square), where 0.5 was allowed and predicting no change gives 1.28. The values were 1.0 eV off, and the worst, one each of TiO₂ and ZnO, 2.5 eV. Three changes of channel on silica were 0.95 eV off, against 0.57. Six conduction edges by internal photoemission were from 0.4 eV too low to 1.4 eV too high. These figures are from before hydrogen was tethered to the anions in the melt. The channel's gap, which the barrier for electrons subtracts, is unchecked, as are the density, the permittivity and the bonds.", "properties": {}}, "caveats": ["The barriers rest on the dipoles of the film's faces, which the potential and the assumed amount of hydrogen set, and the standard errors leave that out. The potential feels no long-range field, and nothing keeps a film unpolarised. So a stack's barriers are for the film's middle, between faces whose own can differ by 2 eV. An insulator that is grown on a sheet may meet it quite differently, and its screening of the sheet's gap isn't included.", "A stack has a gap if r²SCAN gives it over 0.3 eV at its one k-point. The others are averaged in, and the mean is unsound if they are the majority.", "By our own rule, a cell is partly crystallised if its cations' strongest Bragg peak is over half a perfect crystal's. Glassy ones have 0.15 to 0.4 of it, and some lie between.", "The hybrid's gaps of these glasses can miss those of real films by about 2 eV either way. Silica's is 9.9 eV against a measured 8.9 (Afanas'ev and Stesmans, 2000).", "The quick quench leaves defects in some films, such as molecules of water, or silicon with under four anions."], "this_stack": {"electron_barrier_ev": 2.892, "hole_barrier_ev": 0.796, "r2scan_gap_at_one_k_point_ev": 2.04}, "mean_of_all_stacks": {"electron_barrier_ev": 2.327, "hole_barrier_ev": 1.36, "percent_with_a_gap": 100.0}, "partly_crystallised": false, "strongest_bragg_peak_of_the_cations": 0.417, "closest_pair_across_without_hydrogen": {"atoms": "S–O", "angstrom": 3.09}, "hydrogens_on_no_anion": 0, "oxygens_with_two_or_more_hydrogens": 0, "quench_ps": 14.4, "structure_from_learned_potential": {"lattice_angstrom": [[10.97, 0.0, 0.0], [-5.485, 9.5, 0.0], [0.0, 0.0, 26.204]], "sites_fractional": [["W", 0.1673, 0.6678, 0.0455], ["S", 0.8332, 0.3334, 0.9863], ["S", 0.8342, 0.3349, 0.1056], ["W", 0.3332, 0.0003, 0.0465], ["S", 0.0005, 0.668, 0.986], ["S", 0.0011, 0.6677, 0.1054], ["W", 0.167, 0.1677, 0.0466], ["S", 0.8331, 0.8342, 0.9869], ["S", 0.834, 0.8342, 0.1062], ["W", 0.334, 0.5011, 0.0464], ["S", 0.0005, 0.1671, 0.9869], ["S", 0.0007, 0.1687, 0.1061], ["W", 0.5001, 0.834, 0.0465], ["S", 0.168, 0.501, 0.9861], ["S", 0.1671, 0.502, 0.1055], ["W", 0.5007, 0.3348, 0.0468], ["S", 0.1674, 0.0014, 0.9869], ["S", 0.1668, 0.0005, 0.106], ["W", 0.6672, 0.6675, 0.0467], ["S", 0.3341, 0.3341, 0.9871], ["S", 0.3337, 0.3345, 0.1063], ["W", 0.8346, 0.0009, 0.0467], ["S", 0.501, 0.6682, 0.9871], ["S", 0.5003, 0.6682, 0.1063], ["W", 0.6677, 0.1681, 0.0464], ["S", 0.3356, 0.8359, 0.9864], ["S", 0.3328, 0.8338, 0.1056], ["W", 0.834, 0.5009, 0.0459], ["S", 0.5, 0.1677, 0.9875], ["S", 0.5005, 0.1669, 0.106], ["W", 0.0, 0.8341, 0.0462], ["S", 0.6665, 0.5007, 0.9868], ["S", 0.6681, 0.5011, 0.1061], ["W", 0.0007, 0.3345, 0.0459], ["S", 0.6675, 0.0004, 0.9873], ["S", 0.6675, 0.0018, 0.1056], ["O", 0.9112, 0.0983, 0.466], ["Sc", 0.1017, 0.5916, 0.8317], ["O", 0.4238, 0.2218, 0.3955], ["O", 0.1908, 0.4007, 0.5622], ["O", 0.8675, 0.5183, 0.4061], ["O", 0.1837, 0.5128, 0.7869], ["O", 0.6563, 0.7586, 0.6176], ["O", 0.5742, 0.6522, 0.8145], ["O", 0.2378, 0.681, 0.2914], ["O", 0.9783, 0.848, 0.6757], ["Sc", 0.8205, 0.4209, 0.5837], ["Sc", 0.7435, 0.1461, 0.4843], ["Sc", 0.6182, 0.4282, 0.6586], ["O", 0.1604, 0.9668, 0.4856], ["Sc", 0.2221, 0.0239, 0.4042], ["O", 0.4557, 0.4843, 0.6433], ["O", 0.9283, 0.8154, 0.5644], ["O", 0.3785, 0.5515, 0.2708], ["O", 0.4297, 0.7982, 0.498], ["Sc", 0.5663, 0.9699, 0.729], ["O", 0.736, 0.0914, 0.3977], ["O", 0.6638, 0.8338, 0.7158], ["O", 0.9461, 0.3371, 0.6085], ["Sc", 0.3101, 0.6343, 0.4525], ["Sc", 0.7526, 0.2732, 0.785], ["O", 0.5443, 0.7113, 0.4051], ["O", 0.2103, 0.9208, 0.6082], ["Sc", 0.4862, 0.6736, 0.6713], ["Sc", 0.8906, 0.706, 0.3794], ["O", 0.9038, 0.0896, 0.6527], ["Sc", 0.5769, 0.1075, 0.5879], ["O", 0.0212, 0.5829, 0.5628], ["O", 0.3051, 0.9795, 0.7058], ["Sc", 0.7164, 0.8388, 0.7913], ["O", 0.3582, 0.9471, 0.4204], ["Sc", 0.5238, 0.1005, 0.375], ["O", 0.3787, 0.7538, 0.7179], ["O", 0.5983, 0.0943, 0.8808], ["O", 0.3534, 0.2751, 0.5102], ["O", 0.6545, 0.3938, 0.8097], ["O", 0.5186, 0.5942, 0.5303], ["O", 0.5533, 0.8821, 0.8009], ["Sc", 0.5266, 0.592, 0.3343], ["O", 0.1614, 0.6848, 0.4752], ["Sc", 0.4427, 0.7802, 0.2686], ["O", 0.3427, 0.4412, 0.3617], ["O", 0.2415, 0.4313, 0.4605], ["Sc", 0.5737, 0.325, 0.5047], ["O", 0.7204, 0.5853, 0.7178], ["Sc", 0.9606, 0.1276, 0.3906], ["O", 0.2405, 0.2039, 0.6237], ["O", 0.6926, 0.5744, 0.3473], ["Sc", 0.6337, 0.3963, 0.3886], ["O", 0.6499, 0.2463, 0.4418], ["O", 0.0432, 0.6525, 0.7716], ["O", 0.4888, 0.8873, 0.2085], ["O", 0.5354, 0.1065, 0.7757], ["Sc", 0.574, 0.5027, 0.7691], ["Sc", 0.3199, 0.8384, 0.6566], ["O", 0.1468, 0.1575, 0.4109], ["O", 0.4843, 0.9107, 0.3363], ["O", 0.8898, 0.8337, 0.7866], ["Sc", 0.096, 0.5294, 0.7214], ["O", 0.6874, 0.2794, 0.6426], ["O", 0.2079, 0.1576, 0.7284], ["Sc", 0.5544, 0.8016, 0.5546], ["Sc", 0.6434, 0.8928, 0.3652], ["O", 0.6589, 0.0142, 0.5466], ["Sc", 0.0791, 0.2869, 0.4971], ["O", 0.4841, 0.3263, 0.7204], ["Sc", 0.7245, 0.6478, 0.5657], ["O", 0.9357, 0.3496, 0.4717], ["Sc", 0.151, 0.5331, 0.6044], ["O", 0.6823, 0.2789, 0.3427], ["O", 0.6105, 0.7797, 0.3018], ["O", 0.01, 0.316, 0.3564], ["O", 0.8893, 0.3906, 0.7265], ["O", 0.2959, 0.029, 0.8257], ["O", 0.7769, 0.5296, 0.5148], ["O", 0.4158, 0.5321, 0.7366], ["O", 0.5573, 0.4607, 0.4462], ["O", 0.808, 0.5779, 0.6233], ["Sc", 0.3704, 0.1333, 0.7565], ["Sc", 0.1731, 0.0253, 0.6701], ["Sc", 0.9206, 0.7187, 0.7399], ["O", 0.7633, 0.1239, 0.7409], ["Sc", 0.394, 0.4203, 0.5685], ["Sc", 0.8352, 0.236, 0.6749], ["Sc", 0.3035, 0.351, 0.6955], ["O", 0.4211, 0.0747, 0.5381], ["O", 0.3669, 0.6983, 0.6114], ["Sc", 0.4428, 0.9595, 0.8383], ["O", 0.2339, 0.6276, 0.3846], ["Sc", 0.3071, 0.8896, 0.4922], ["O", 0.533, 0.9797, 0.6508], ["Sc", 0.3942, 0.6683, 0.7892], ["Sc", 0.0155, 0.737, 0.61], ["O", 0.0918, 0.8311, 0.3697], ["Sc", 0.8441, 0.3217, 0.3888], ["Sc", 0.2594, 0.8045, 0.3503], ["O", 0.8636, 0.9439, 0.3493], ["O", 0.5691, 0.3942, 0.5793], ["O", 0.9028, 0.3856, 0.8437], ["Sc", 0.9369, 0.9314, 0.5014], ["Sc", 0.202, 0.4919, 0.3319], ["Sc", 0.3404, 0.3374, 0.427], ["O", 0.7279, 0.8186, 0.5154], ["O", 0.1567, 0.4097, 0.6714], ["O", 0.8538, 0.7797, 0.4402], ["Sc", 0.6442, 0.6696, 0.4608], ["O", 0.2985, 0.7451, 0.8447], ["O", 0.0573, 0.1191, 0.5455], ["O", 0.7057, 0.262, 0.5375], ["Sc", 0.241, 0.0909, 0.5494], ["Sc", 0.0647, 0.2282, 0.6103], ["O", 0.1178, 0.6564, 0.6596], ["O", 0.3272, 0.0238, 0.3296], ["Sc", 0.9585, 0.5495, 0.4816], ["Sc", 0.8141, 0.8869, 0.6623], ["H", 0.3715, 0.4983, 0.2407], ["H", 0.8608, 0.9337, 0.3128], ["H", 0.5598, 0.947, 0.1845], ["H", 0.3237, 0.0704, 0.2993], ["H", 0.8781, 0.336, 0.8759], ["H", 0.1962, 0.9815, 0.8318], ["H", 0.59, 0.1368, 0.9117], ["H", 0.6863, 0.4226, 0.8441]]}, "structure_after_r2scan": {"lattice_angstrom": [[10.97, 0.0, 0.0], [-5.485, 9.5, 0.0], [0.0, 0.0, 26.204]], "sites_fractional": [["W", 0.1713, 0.6735, 0.0261], ["S", 0.8357, 0.3375, 0.9677], ["S", 0.8379, 0.34, 0.0867], ["W", 0.337, 0.0059, 0.0271], ["S", 0.0041, 0.6725, 0.9659], ["S", 0.0045, 0.6729, 0.0859], ["W", 0.1707, 0.1729, 0.0264], ["S", 0.837, 0.8398, 0.9665], ["S", 0.8374, 0.8385, 0.0863], ["W", 0.3375, 0.5064, 0.0261], ["S", 0.0034, 0.1723, 0.9666], ["S", 0.0047, 0.1732, 0.0865], ["W", 0.5037, 0.8388, 0.0273], ["S", 0.1702, 0.5061, 0.9661], ["S", 0.1712, 0.5069, 0.086], ["W", 0.5042, 0.3398, 0.0266], ["S", 0.1712, 0.0062, 0.9666], ["S", 0.1697, 0.0058, 0.0864], ["W", 0.6703, 0.6726, 0.0263], ["S", 0.3377, 0.3393, 0.9664], ["S", 0.3373, 0.3399, 0.0862], ["W", 0.8375, 0.0058, 0.027], ["S", 0.504, 0.6737, 0.9664], ["S", 0.5036, 0.6715, 0.0866], ["W", 0.67, 0.1715, 0.0275], ["S", 0.3394, 0.8417, 0.967], ["S", 0.3363, 0.8387, 0.0869], ["W", 0.8373, 0.5061, 0.0264], ["S", 0.5037, 0.1723, 0.9674], ["S", 0.5034, 0.1731, 0.0869], ["W", 0.004, 0.8394, 0.0261], ["S", 0.6705, 0.506, 0.9663], ["S", 0.671, 0.5065, 0.0863], ["W", 0.0042, 0.3393, 0.0266], ["S", 0.6703, 0.0047, 0.9677], ["S", 0.6708, 0.0051, 0.0873], ["O", 0.9067, 0.095, 0.4722], ["Sc", 0.1098, 0.6085, 0.8373], ["O", 0.4197, 0.2169, 0.4008], ["O", 0.1883, 0.3981, 0.5681], ["O", 0.8621, 0.5148, 0.4125], ["O", 0.1892, 0.5211, 0.7956], ["O", 0.6512, 0.7555, 0.6233], ["O", 0.5749, 0.6518, 0.8207], ["O", 0.2362, 0.6772, 0.2958], ["O", 0.9728, 0.8435, 0.6816], ["Sc", 0.8174, 0.4164, 0.5906], ["Sc", 0.7391, 0.1431, 0.49], ["Sc", 0.6151, 0.4224, 0.6655], ["O", 0.1571, 0.9619, 0.4915], ["Sc", 0.217, 0.0177, 0.4106], ["O", 0.4544, 0.4812, 0.6497], ["O", 0.9229, 0.8128, 0.5711], ["O", 0.3764, 0.5476, 0.2765], ["O", 0.4234, 0.7906, 0.5037], ["Sc", 0.569, 0.9675, 0.7329], ["O", 0.7333, 0.0892, 0.4032], ["O", 0.6637, 0.8309, 0.7214], ["O", 0.9449, 0.3342, 0.6146], ["Sc", 0.3029, 0.6289, 0.4577], ["Sc", 0.7498, 0.2651, 0.7945], ["O", 0.543, 0.7105, 0.4099], ["O", 0.205, 0.9188, 0.6144], ["Sc", 0.4828, 0.6695, 0.677], ["Sc", 0.8862, 0.7034, 0.3855], ["O", 0.9054, 0.0879, 0.6601], ["Sc", 0.5737, 0.1055, 0.5942], ["O", 0.0169, 0.58, 0.569], ["O", 0.2925, 0.9729, 0.7127], ["Sc", 0.7194, 0.8373, 0.7966], ["O", 0.3551, 0.9422, 0.4254], ["Sc", 0.5181, 0.0978, 0.3797], ["O", 0.3789, 0.7541, 0.7245], ["O", 0.6612, 0.1381, 0.8649], ["O", 0.3502, 0.2709, 0.5161], ["O", 0.6506, 0.3874, 0.8163], ["O", 0.5166, 0.588, 0.5371], ["O", 0.5603, 0.8851, 0.8066], ["Sc", 0.5247, 0.5917, 0.3407], ["O", 0.1554, 0.6801, 0.4802], ["Sc", 0.4389, 0.7741, 0.272], ["O", 0.3407, 0.44, 0.3679], ["O", 0.2358, 0.4262, 0.4656], ["Sc", 0.5701, 0.322, 0.511], ["O", 0.7165, 0.5803, 0.7247], ["Sc", 0.9559, 0.1232, 0.3966], ["O", 0.2385, 0.2035, 0.6299], ["O", 0.689, 0.5721, 0.3536], ["Sc", 0.6305, 0.3931, 0.3948], ["O", 0.6462, 0.2436, 0.4478], ["O", 0.052, 0.6615, 0.7758], ["O", 0.474, 0.8522, 0.2042], ["O", 0.5279, 0.0987, 0.777], ["Sc", 0.5699, 0.498, 0.7759], ["Sc", 0.3139, 0.8363, 0.6638], ["O", 0.1419, 0.1517, 0.4166], ["O", 0.4804, 0.9094, 0.3393], ["O", 0.89, 0.828, 0.793], ["Sc", 0.0998, 0.5314, 0.729], ["O", 0.6888, 0.2776, 0.6501], ["O", 0.2021, 0.1555, 0.735], ["Sc", 0.5493, 0.7974, 0.5606], ["Sc", 0.6379, 0.8911, 0.3699], ["O", 0.6529, 0.0099, 0.5524], ["Sc", 0.0748, 0.2844, 0.5031], ["O", 0.4781, 0.3217, 0.7274], ["Sc", 0.7199, 0.6447, 0.572], ["O", 0.9313, 0.347, 0.4776], ["Sc", 0.148, 0.5304, 0.6109], ["O", 0.6789, 0.2764, 0.3484], ["O", 0.6073, 0.7784, 0.3064], ["O", 0.0077, 0.3129, 0.3625], ["O", 0.8952, 0.3912, 0.735], ["O", 0.3176, 0.0497, 0.8379], ["O", 0.7692, 0.5248, 0.5213], ["O", 0.4137, 0.5307, 0.743], ["O", 0.5516, 0.4561, 0.452], ["O", 0.8029, 0.574, 0.6296], ["Sc", 0.3624, 0.1293, 0.7628], ["Sc", 0.1657, 0.0228, 0.6763], ["Sc", 0.9185, 0.7142, 0.7451], ["O", 0.7637, 0.1227, 0.7476], ["Sc", 0.3897, 0.4136, 0.5755], ["Sc", 0.8415, 0.2405, 0.6831], ["Sc", 0.2998, 0.3487, 0.7019], ["O", 0.4166, 0.0681, 0.544], ["O", 0.3629, 0.6947, 0.6181], ["Sc", 0.4611, 0.9725, 0.8416], ["O", 0.232, 0.6261, 0.3892], ["Sc", 0.3034, 0.8843, 0.4977], ["O", 0.5264, 0.9759, 0.6565], ["Sc", 0.3981, 0.6712, 0.7954], ["Sc", 0.0109, 0.7333, 0.6162], ["O", 0.0881, 0.8264, 0.3754], ["Sc", 0.8411, 0.3194, 0.3947], ["Sc", 0.2561, 0.8019, 0.3544], ["O", 0.8573, 0.9358, 0.3566], ["O", 0.5624, 0.382, 0.5867], ["O", 0.9141, 0.412, 0.8486], ["Sc", 0.9319, 0.9278, 0.5076], ["Sc", 0.1989, 0.4876, 0.3376], ["Sc", 0.3355, 0.3321, 0.4327], ["O", 0.7228, 0.8151, 0.5211], ["O", 0.155, 0.4093, 0.678], ["O", 0.8505, 0.7724, 0.4477], ["Sc", 0.6398, 0.6651, 0.4668], ["O", 0.3091, 0.7629, 0.8499], ["O", 0.0545, 0.1155, 0.5514], ["O", 0.7035, 0.259, 0.5438], ["Sc", 0.2375, 0.0855, 0.5555], ["Sc", 0.0617, 0.2249, 0.6157], ["O", 0.1142, 0.6537, 0.6659], ["O", 0.3224, 0.0205, 0.3343], ["Sc", 0.9521, 0.546, 0.488], ["Sc", 0.8113, 0.8837, 0.667], ["H", 0.3708, 0.496, 0.2462], ["H", 0.8509, 0.9188, 0.3203], ["H", 0.553, 0.9197, 0.1848], ["H", 0.3156, 0.0775, 0.308], ["H", 0.9024, 0.3574, 0.8788], ["H", 0.2215, 0.0023, 0.8495], ["H", 0.6611, 0.1971, 0.8921], ["H", 0.7034, 0.4348, 0.8465]]}, "definitions": "The barrier for holes is the channel's valence edge less the insulator's, and that for electrons is the insulator's conduction edge less the channel's. By our own rule, the glass's valence edge passes over one filled level for every 20 anions, which in oxides usually puts it 0.2 to 0.7 eV under the highest, and with nitrogen can put it further. Its conduction edge passes over up to as many empty levels that are spread over fewer than ten atoms.", "run_times": ["r²SCAN and HSE06 on the channel in our DFT code, 2 runs (3 to 12 atoms): 22 to 28 s each on 16 vCPUs (AMD EPYC, Intel Xeon).", "melt, quench and vibrations of the glass with PET-MAD, 6 runs (105 atoms): 959 to 2,937 s each on 4 vCPUs (AMD EPYC, Intel Xeon).", "r²SCAN relaxation of the glass in our DFT code, 6 runs (105 atoms): 75 to 466 s each on 16 vCPUs (AMD EPYC, Intel Xeon).", "levels of the glass in our DFT code, once with HSE06 and twice with dielectric-dependent PBE0, 6 runs (105 atoms): 253 to 497 s each on 16 vCPUs (AMD EPYC).", "melt and quench of the film with PET-MAD, 16 runs (127 atoms): 1,315 to 2,535 s each on 4 vCPUs (AMD EPYC, Intel Xeon).", "relaxation of the sheet on the film with PET-MAD and D3, 16 runs (163 atoms): 338 to 581 s each on 4 vCPUs (AMD EPYC).", "r²SCAN+rVV10 relaxation of the stack in our DFT code, 16 runs (163 atoms): 59 to 122 s each on 16 vCPUs (AMD EPYC, Intel Xeon)."]}